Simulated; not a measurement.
{"material": "amorphous SiO₂/largely crystalline HfO₂ with an oxide layer of 50% B and 50% La", "family": "dipole layers between amorphous silica and largely crystalline hafnia", "design": {"dopant": "B", "codopant": "La", "share": 50}, "added_cations_1e14_per_cm2": {"B": 3.63, "La": 3.63}, "method": "Learned potentials made this structure. NEP89 quenched the two films, and PET-MAD relaxed them, and then, with every mass set to 25 u, melted the middle of the stack at 5000 K, held it at 3200 K for 4.5 ps, cooled it to 1400 K in 9 ps and then to 100 K, and relaxed it. r²SCAN at 500 eV (PAW, Γ point, dipole correction) then relaxed it for up to 12 steps, towards 0.12 eV/Å. Atoms tagged 0 stayed where the potentials put them, and those tagged 2 moved as one body. The undoped stacks' and crystalline oxides' values were calculated beforehand in the DFT code, with the same PAW files. A threshold shift is the vacuum step of a blank, which is the same stack with a layer of HfO₂, less this stack's.", "check_against_measurements": "This method missed its check: for six elements, differences between mean shifts were 0.32 V off, where 0.25 was allowed and predicting no change gives 0.44. That supports a large change's direction, and not its size. The other quantities are unchecked.", "limits": "There is no silicon channel, gate metal or fixed charge, and the layer was put at the interface by hand. The potentials have no explicit long-range electrostatics. PET-MAD's energies favour large dipoles more than r²SCAN's do, so it probably exaggerates differences between layers. The slab's free faces can set its gap. The melt's height is fixed by an assumed volume for each oxide, which the added thickness mostly repeats.", "note": "This is one small glass. Its step scatters from glass to glass by 0.6 to 1.2 V, depending on the layer, so only the mean of many is a prediction. A state's shares are as the DFT code divides it among the atoms, and another division would give other shares.", "zero_of_the_shifts": "The blank only adds HfO₂ to HfO₂, which should shift nothing, yet its vacuum step lies 0.26 ± 0.05 V from that of the stack with no layer, for an unknown cause. So the zero of these shifts is unsure by about that much, and those from the blank were mostly more negative than the measured ones.", "threshold_shift_of_all_cells_V": {"mean": -0.439, "standard_error": 0.071, "cells": 127, "mean_from_the_stack_with_no_layer": -0.179}, "r2SCAN": {"vacuum_step_hafnia_less_silica_eV": -1.259, "slab_gap_eV": 3.833, "highest_filled_state_shares": {"O": 0.94, "Si": 0.01, "Hf": 0.01, "B": 0.02, "La": 0.02}, "lowest_empty_state_shares": {"O": 0.35, "Si": 0.01, "Hf": 0.42, "B": 0.0, "La": 0.23}, "threshold_shift_V": -0.008, "largest_force_left_eV_per_angstrom": 0.1, "dopants": {"B": {"effective_coordination_number": 3.21, "oxygen_bond_angstrom": 1.397, "share_of_its_oxygens_on_Si": 0.33, "share_of_its_oxygens_on_Hf": 0.42}, "La": {"effective_coordination_number": 5.82, "oxygen_bond_angstrom": 2.486, "share_of_its_oxygens_on_Si": 0.48, "share_of_its_oxygens_on_Hf": 0.57}}, "Si_O_Si_bridges": 40, "oxygens_on_one_Si": 16, "O_O_bonds": 0}, "structure_from_the_learned_potentials": {"cell_angstrom": [10.5, 10.5, 29.0], "elements": "O O Si O O O O O O Si Si O Si Si Si O O O Si O O O Si O O O Si Si O O Si O O O Si O Si O O Si O O O O O Si O Si O Si Si O O Si Si Si O O O O O Si O O O O Si Si O O O O Hf O O Hf Hf O O Hf O O O Hf O O O O O O O O O Hf O O O Hf Hf O O Hf O Hf O O Hf O Hf O Hf O O O Hf O Hf Hf O O O O O Hf Hf O Hf Hf Hf Hf O O O O O O Hf O O O O Hf O O B O O O O O La B La O O O O O La O B La B O", "tags": "01111011100000101111101111100001011011100010001001100011011011101101010121122121111122211211222211222111122221212111122222112112111111221122222211111111111111111111", "positions_angstrom": [[4.499, 5.243, 8.077], [2.101, 2.611, 9.615], [6.096, 6.83, 10.952], [7.43, 7.436, 10.309], [4.411, 0.34, 14.125], [5.368, 9.921, 7.907], [2.702, 4.877, 15.15], [8.318, 8.766, 13.661], [8.797, 5.268, 11.018], [0.792, 3.009, 8.727], [7.914, 2.068, 6.453], [8.447, 5.785, 8.586], [2.76, 0.124, 5.713], [0.438, 2.083, 5.942], [8.709, 6.506, 9.978], [2.792, 8.955, 5.299], [0.803, 5.031, 11.261], [9.947, 7.538, 10.014], [9.946, 4.125, 11.163], [10.472, 0.483, 17.443], [1.554, 8.611, 10.973], [0.823, 3.657, 5.558], [2.8, 6.361, 14.441], [6.36, 1.123, 9.873], [8.183, 6.321, 14.204], [6.461, 2.453, 12.398], [2.717, 2.152, 11.02], [3.788, 9.513, 8.1], [1.086, 4.467, 8.008], [6.609, 2.054, 5.448], [2.963, 7.455, 6.13], [4.769, 7.272, 10.064], [4.731, 3.863, 5.823], [4.312, 2.004, 11.039], [4.501, 5.677, 9.637], [4.02, 1.155, 5.294], [2.323, 4.92, 11.687], [3.536, 9.397, 12.457], [5.623, 10.464, 12.086], [8.201, 5.135, 7.129], [9.337, 1.757, 5.7], [6.716, 5.608, 6.56], [10.38, 7.305, 12.608], [8.079, 3.522, 7.157], [2.84, 0.066, 7.332], [6.01, 0.874, 8.322], [5.817, 5.232, 10.558], [5.057, 2.26, 5.98], [9.622, 5.495, 6.359], [9.439, 10.006, 13.296], [5.815, 1.43, 11.355], [3.342, 8.028, 7.607], [1.396, 0.926, 5.252], [5.08, 5.308, 6.548], [2.68, 9.725, 11.082], [0.086, 5.688, 17.241], [7.493, 1.018, 7.644], [2.078, 0.721, 11.426], [1.616, 7.4, 14.813], [1.676, 6.366, 6.147], [3.164, 5.15, 10.33], [7.21, 7.514, 13.754], [10.075, 3.207, 9.786], [4.261, 6.503, 5.749], [3.492, 9.773, 9.692], [9.729, 3.286, 12.485], [0.707, 5.04, 6.496], [0.018, 8.278, 11.353], [0.707, 1.94, 7.524], [2.558, 3.343, 12.17], [5.08, 1.998, 7.593], [8.673, 0.807, 13.804], [8.988, 4.565, 22.209], [1.961, 4.615, 20.128], [3.789, 7.39, 19.047], [3.736, 1.978, 23.314], [7.236, 1.979, 23.316], [10.292, 5.551, 15.664], [5.485, 5.927, 23.689], [0.151, 0.242, 19.414], [7.053, 3.155, 19.117], [1.333, 6.674, 17.641], [5.586, 6.812, 16.663], [10.037, 7.364, 14.594], [0.232, 8.702, 21.933], [8.989, 3.123, 23.738], [3.736, 8.701, 21.93], [7.045, 7.205, 19.05], [4.539, 2.051, 18.751], [3.74, 5.979, 21.73], [0.218, 9.577, 14.229], [0.092, 8.698, 18.884], [7.23, 8.7, 21.931], [8.981, 9.814, 22.216], [7.234, 5.981, 21.73], [8.982, 0.679, 23.688], [5.511, 4.935, 20.09], [8.794, 8.144, 18.142], [5.484, 9.817, 22.219], [7.241, 3.451, 21.922], [1.985, 3.12, 23.732], [0.34, 3.458, 19.636], [5.219, 9.917, 19.742], [3.704, 5.449, 19.548], [9.146, 4.531, 20.122], [0.237, 5.982, 21.729], [5.489, 4.567, 22.207], [5.485, 0.682, 23.695], [0.233, 7.224, 23.319], [9.549, 2.207, 16.08], [3.735, 7.225, 23.319], [7.23, 9.216, 17.526], [8.98, 8.369, 23.743], [1.63, 1.818, 19.455], [5.824, 2.805, 17.345], [1.98, 9.746, 20.145], [7.418, 5.187, 19.302], [0.235, 1.978, 23.312], [1.984, 5.925, 23.685], [3.739, 3.449, 21.92], [1.984, 0.678, 23.686], [0.232, 0.73, 21.729], [6.244, 8.242, 14.843], [7.546, 1.272, 19.566], [7.231, 7.225, 23.32], [9.442, 1.956, 19.524], [2.488, 3.55, 16.581], [1.984, 9.812, 22.214], [5.582, 8.461, 18.307], [2.026, 8.32, 18.591], [3.684, 4.496, 17.858], [8.755, 10.041, 19.944], [1.429, 1.81, 16.11], [9.38, 8.215, 16.301], [3.742, 0.73, 21.731], [1.984, 8.368, 23.741], [3.493, 0.67, 19.494], [2.752, 9.966, 17.784], [7.232, 0.731, 21.732], [0.237, 3.45, 21.918], [5.482, 8.372, 23.748], [1.988, 4.564, 22.207], [8.985, 5.927, 23.687], [5.487, 3.125, 23.734], [0.11, 1.52, 16.528], [6.207, 7.157, 12.522], [5.729, 4.966, 15.125], [6.613, 2.366, 15.433], [9.216, 6.089, 18.074], [0.632, 4.177, 17.745], [2.495, 9.829, 15.232], [4.558, 10.232, 12.918], [4.875, 3.165, 13.952], [4.101, 2.545, 16.102], [4.051, 7.31, 14.806], [2.854, 5.902, 12.856], [4.687, 8.923, 16.481], [9.781, 9.714, 11.723], [8.628, 3.404, 14.39], [6.872, 1.11, 17.715], [5.104, 7.796, 15.646], [7.162, 0.051, 15.531], [5.983, 5.532, 16.308], [6.623, 4.803, 17.323]]}, "structure_after_r2SCAN": {"cell_angstrom": [10.5, 10.5, 29.0], "elements": "O O Si O O O O O O Si Si O Si Si Si O O O Si O O O Si O O O Si Si O O Si O O O Si O Si O O Si O O O O O Si O Si O Si Si O O Si Si Si O O O O O Si O O O O Si Si O O O O Hf O O Hf Hf O O Hf O O O Hf O O O O O O O O O Hf O O O Hf Hf O O Hf O Hf O O Hf O Hf O Hf O O O Hf O Hf Hf O O O O O Hf Hf O Hf Hf Hf Hf O O O O O O Hf O O O O Hf O O B O O O O O La B La O O O O O La O B La B O", "tags": "01111011100000101111101111100001011011100010001001100011011011101101010121122121111122211211222211222111122221212111122222112112111111221122222211111111111111111111", "positions_angstrom": [[4.499, 5.243, 8.077], [2.081, 2.54, 9.606], [5.976, 6.746, 10.962], [7.344, 7.337, 10.376], [4.025, 0.274, 13.977], [5.368, 9.921, 7.907], [2.462, 4.591, 15.027], [8.116, 8.558, 13.618], [8.646, 5.113, 11.006], [0.792, 3.009, 8.727], [7.914, 2.068, 6.453], [8.447, 5.785, 8.586], [2.76, 0.124, 5.713], [0.438, 2.083, 5.942], [8.612, 6.402, 10.026], [2.792, 8.955, 5.299], [0.664, 4.916, 11.113], [9.878, 7.382, 10.066], [9.821, 3.992, 11.1], [9.954, 0.044, 17.357], [1.482, 8.483, 10.917], [0.823, 3.657, 5.558], [2.563, 6.124, 14.413], [6.291, 1.098, 9.892], [7.989, 6.118, 14.12], [6.414, 2.38, 12.42], [2.638, 2.044, 11.018], [3.788, 9.513, 8.1], [1.086, 4.467, 8.008], [6.609, 2.054, 5.448], [2.963, 7.455, 6.13], [4.665, 7.201, 10.067], [4.731, 3.863, 5.823], [4.242, 1.968, 11.147], [4.416, 5.61, 9.64], [4.02, 1.155, 5.294], [2.156, 4.811, 11.618], [3.497, 9.173, 12.344], [5.51, 10.406, 12.116], [8.201, 5.135, 7.129], [9.337, 1.757, 5.7], [6.716, 5.608, 6.56], [10.345, 7.148, 12.654], [8.079, 3.522, 7.157], [2.84, 0.066, 7.332], [6.01, 0.874, 8.322], [5.727, 5.152, 10.547], [5.057, 2.26, 5.98], [9.622, 5.495, 6.359], [9.245, 9.77, 13.254], [5.749, 1.352, 11.383], [3.342, 8.028, 7.607], [1.396, 0.926, 5.252], [5.08, 5.308, 6.548], [2.614, 9.587, 11.036], [-0.379, 5.165, 17.181], [7.493, 1.018, 7.644], [2.034, 0.593, 11.409], [1.437, 7.157, 14.99], [1.676, 6.366, 6.147], [3.085, 5.05, 10.321], [6.996, 7.33, 13.769], [10.004, 3.11, 9.71], [4.261, 6.503, 5.749], [3.456, 9.734, 9.676], [9.65, 3.135, 12.416], [0.707, 5.04, 6.496], [-0.02, 8.105, 11.378], [0.707, 1.94, 7.524], [2.379, 3.238, 12.141], [5.08, 1.998, 7.593], [8.451, 0.594, 13.612], [8.381, 3.934, 22.095], [1.374, 4.017, 20.022], [3.274, 6.912, 18.947], [3.129, 1.347, 23.201], [6.629, 1.348, 23.203], [10.055, 5.193, 15.573], [4.878, 5.296, 23.576], [-0.413, -0.313, 19.34], [6.442, 2.578, 19.074], [0.88, 6.05, 17.74], [5.309, 6.386, 16.546], [9.823, 7.082, 14.603], [-0.375, 8.07, 21.819], [8.382, 2.492, 23.625], [3.129, 8.069, 21.816], [6.517, 6.652, 18.993], [3.935, 1.501, 18.58], [3.133, 5.348, 21.617], [-0.068, 9.367, 14.319], [-0.397, 8.182, 18.734], [6.623, 8.068, 21.818], [8.374, 9.182, 22.102], [6.627, 5.35, 21.617], [8.374, 0.048, 23.575], [4.865, 4.372, 19.983], [8.296, 7.576, 18.086], [4.877, 9.186, 22.105], [6.634, 2.819, 21.809], [1.378, 2.489, 23.618], [-0.256, 2.891, 19.506], [4.705, 9.411, 19.7], [3.072, 4.968, 19.45], [8.546, 3.961, 19.999], [-0.371, 5.35, 21.616], [4.882, 3.936, 22.094], [4.878, 0.051, 23.582], [-0.374, 6.593, 23.205], [9.017, 1.693, 15.965], [3.128, 6.594, 23.205], [6.789, 8.717, 17.539], [8.373, 7.738, 23.63], [1.042, 1.249, 19.451], [5.304, 2.263, 17.256], [1.444, 9.145, 20.016], [6.785, 4.632, 19.257], [-0.373, 1.346, 23.199], [1.377, 5.294, 23.572], [3.131, 2.818, 21.807], [1.377, 0.047, 23.572], [-0.375, 0.099, 21.616], [6.04, 8.011, 14.9], [6.947, 0.699, 19.533], [6.624, 6.593, 23.206], [8.844, 1.373, 19.466], [1.984, 3.24, 16.393], [1.377, 9.181, 22.1], [5.109, 7.967, 18.242], [1.543, 7.845, 18.39], [3.114, 4.01, 17.77], [8.202, 9.428, 19.863], [0.931, 1.419, 16.045], [8.961, 7.851, 16.259], [3.135, 0.099, 21.618], [1.377, 7.737, 23.628], [2.915, 0.165, 19.411], [2.267, 9.564, 17.681], [6.625, 0.099, 21.619], [-0.371, 2.819, 21.805], [4.874, 7.74, 23.634], [1.381, 3.933, 22.094], [8.378, 5.296, 23.574], [4.88, 2.494, 23.62], [-0.381, 1.085, 16.443], [5.998, 7.05, 12.528], [5.637, 4.574, 14.974], [6.178, 1.876, 15.423], [8.704, 5.55, 17.902], [0.081, 3.615, 17.617], [2.228, 9.773, 15.241], [4.381, 10.112, 12.852], [4.524, 2.847, 13.911], [3.563, 2.163, 15.951], [3.951, 6.887, 14.602], [2.517, 5.814, 12.806], [4.231, 8.435, 16.429], [9.717, 9.519, 11.725], [8.195, 2.98, 14.098], [6.306, 0.56, 17.68], [4.842, 7.436, 15.555], [7.318, -0.261, 15.704], [5.674, 5.095, 16.207], [6.05, 4.284, 17.292]]}, "run_times": ["melt and quench of 2 cells with the learned potential PET-MAD, 64 runs (164 atoms): 2,577 to 6,967 s each on 4 vCPUs (AMD EPYC, Intel Xeon).", "r²SCAN relaxation, 128 runs (164 atoms): 108 to 1,309 s each on 16 vCPUs (AMD EPYC, Intel Xeon).", "HSE06 single point, 4 runs (164 atoms): 462 to 639 s each on 16 vCPUs (AMD EPYC)."]}